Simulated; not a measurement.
{"formula": "Y3InS", "space_group": "Cmcm", "property": "electric field gradients and quadrupole couplings", "method": {"name": "r²SCAN+rVV10", "program": "dft", "known_error": "These runs use the DFT code's usual PAW data, as the ground state did."}, "notes": ["The gradients are for atoms at rest. Vzz is the tensor's principal value of largest size. A coupling is the size of eQVzz/h, for the isotope's tabulated quadrupole moment Q (Stone, IAEA, INDC(NDS)-0833, 2021). A site's number counts its element's sites in the structure's order.", "Spin–orbit coupling is left out, which can move the gradients at and beside In. In our tests it moved some heavy elements' by next to nothing, and Bi's in Bi₂Se₃ by over half.", "The gradients are those of the magnetic state, whose order, uneven filling of the orbitals or slight distortion can give a site a gradient or an asymmetry that the structure's symmetry forbids. Where it makes a site's atoms differ, the largest is given. An NQR line leaves out the hyperfine field of that order, which would split it."], "caution": "Some of these results are doubtful; see the notes after them.", "values": {"sites": {"Y1": {"Vzz_1e21_V_per_m2": 5.14, "asymmetry": 0.33}, "Y2": {"Vzz_1e21_V_per_m2": 1.31, "asymmetry": 0.35}, "In": {"Vzz_1e21_V_per_m2": 14.0, "asymmetry": 0.47, "Vzz_axis": "along a", "isotope": "115In", "quadrupole_coupling_size_MHz": 261, "highest_NQR_line_MHz": 42.7}, "S": {"Vzz_1e21_V_per_m2": 1.46, "asymmetry": 0.57, "isotope": "33S", "quadrupole_coupling_size_MHz": 2.45, "highest_NQR_line_MHz": 1.29}}}, "structure": {"cell": {"a": 3.929, "b": 12.971, "c": 10.291}, "sites": [["Y", "4c", 0, 0.0542, 0.25], ["Y", "8f", 0, 0.3614, 0.0504], ["In", "4c", 0, 0.7474, 0.25], ["S", "4a", 0, 0, 0]], "relaxed_in": "r²SCAN+rVV10", "starting_structure": "a guess, made by putting other elements into another crystal's structure, and relaxing or resizing it with learned potentials"}, "ground_state": {"method": "r²SCAN+rVV10", "program": "dft", "energy_above_hull_meV_per_atom": 0, "magnetic_order": "antiferromagnetic"}, "notes_on_the_results": {"notes": ["By Löwdin's projections in the DFT code, In's p orbital along the axis of Vzz holds 0.75 electrons, and the two across it 1.00 each on average. These counts move charge from anions to cations, so they compare only between sites with like neighbours, and to about 0.03 electron. In our tests such counts followed large changes of a gradient, but not always those of about 10%.", "At Y1, Y2 and S, a coarser mesh of k-points may change the gradient by up to a quarter, or by 0.04 × 10²¹ V/m² where it is small.", "The remaining notes are on the crystal's structure and ground state.", "Learned potentials relaxed some other structures of this formula and put them higher, and DFT didn't calculate them, so one may still be lower.", "Only some starts reach its moments, and DFT often gives such a metal moments that the real one lacks, so this one's may not be real."]}, "run_times": {"this_property": ["r²SCAN+rVV10 single point with electric field gradients (20 atoms, 360 k-points, spin-polarised): 87 s on 16 vCPUs (Intel Xeon).", "r²SCAN+rVV10 single point with electric field gradients on a coarser k-mesh as a check (20 atoms, 180 k-points, spin-polarised): 58 s on 16 vCPUs (Intel Xeon).", "r²SCAN+rVV10 single point, 2 runs (20 atoms, 216 k-points, spin-polarised): 1.8 to 2.6 min each on 16 vCPUs (AMD EPYC).", "Together these used 1.8 vCPU-hours."]}}